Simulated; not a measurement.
{"formula": "Rb2MgCdF6", "space_group": "Fm-3m", "property": "band gap", "method": {"name": "HSE06, without phonons or spin–orbit coupling, but for the values that name the coupling", "program": "dft"}, "structure": {"cell": {"a": 8.447}, "sites": [["Rb", "8c", 0.25, 0.25, 0.25], ["Mg", "4a", 0, 0, 0], ["Cd", "4b", 0.5, 0.5, 0.5], ["F", "24e", 0.2364, 0, 0]], "relaxed_in": "r²SCAN", "starting_structure": "a calculated one from the Alexandria database"}, "values": {"band_gap_eV": 7.38, "gap_type": "direct", "valence_top_at": "Γ", "conduction_bottom_at": "Γ", "least_direct_gap_eV": 7.38, "band_gap_with_spin_orbit_eV": 7.37}, "ground_state": {"method": "r²SCAN", "program": "dft", "energy_above_hull_meV_per_atom": 0, "band_gap_eV": 6.04, "magnetic_order": "none"}, "notes_on_the_results": {"notes": ["The gap with spin–orbit coupling is HSE06's, less the 0.01 eV that the coupling takes from the gap in r²SCAN on this structure."], "on_the_method": {"known_error": "In our tests on 19 halides to which it gave over 6 eV, HSE06 was 2 eV narrower than the measured gap on average."}}, "run_times": {"this_property": ["HSE06 single point with band energies (10 atoms, 4×4×4 k-mesh, bands at 1 k-point): 7 s on 16 vCPUs (AMD EPYC).", "r²SCAN+SOC single point with band energies (10 atoms, 4×4×4 k-mesh, with a search for the band edges over many further k-points): 6 s on 16 vCPUs (Intel Xeon).", "Together these used 3.5 vCPU-minutes.", "Of these, the runs added for a study of the band edges with spin–orbit coupling (methods run: r²SCAN+SOC) used 96 vCPU-seconds.", "A calculation may also rest on runs that weren't added for it."]}}